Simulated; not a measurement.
{"formula": "MgSnF4", "space_group": "C2/c", "property": "refractive index and optical absorption", "method": {"name": "r²SCAN by independent particles, moved to HSE06's gap, without excitons, local fields, phonons or spin–orbit coupling", "program": "dft", "known_error": "In our tests on 54 crystals with direct gaps over 1.2 eV, it missed the refractive index measured below the gap by 3% on average, while Abbe numbers were about a quarter too high, and absorption near the edge was often only half the measured."}, "notes": ["The onsets rest on HSE06's gap, which is too narrow in such halides, and leave out excitons, which lower a real edge and so take back part of that error. In our tests on five, that gap lay from 1.5 eV under the measured edge of absorption to 0.3 above it.", "Coordinates of k are in the reciprocal axes of the conventional cell.", "The remaining notes are on the crystal's structure and ground state.", "The gap of a halide in r²SCAN is typically 25 to 35% too narrow, by our tests."], "caution": "The crystal's structure or ground state is in some doubt; see the notes after the results.", "structure": {"cell": {"a": 11.641, "b": 5.588, "c": 5.428, "beta": 109.65}, "sites": [["Mg", "4e", 0, 0.1736, 0.25], ["Sn", "4c", 0.25, 0.25, 0], ["F", "8f", 0.1007, 0.0724, 0.6237], ["F", "8f", 0.1268, 0.399, 0.2451]], "relaxed_in": "r²SCAN", "starting_structure": "a calculated one from the Alexandria database"}, "values": {"refractive_index_at_long_wavelengths": 1.71, "electronic_permittivity": 2.93, "refractive_index_at_589_nm": 1.75, "refractive_index_at_589_nm_by_polarisation": {"at 42° from a": 1.73, "at 22° from c": 1.76, "along b": 1.76}, "birefringence_at_long_wavelengths": 0.025, "birefringence_at_589_nm": 0.035, "abbe_number": 25, "onset_of_direct_absorption_at_1_per_μm_eV": 5.01, "onset_above_band_gap_eV": 0.44, "onset_of_direct_absorption_at_10_per_μm_eV": 5.17, "direct_absorption_at_589_nm_per_μm": 0, "efficiency_of_an_ideal_solar_cell_0.5_μm_thick_by_direct_absorption_percent": 0.0}, "ground_state": {"method": "r²SCAN", "program": "dft", "energy_above_hull_meV_per_atom": 133, "magnetic_order": "none"}, "notes_on_the_results": {"notes": ["Every transition is moved up by 0.79 eV, which makes the least direct gap 4.58 eV, as in HSE06. That is also its band gap, to within 0.02 eV.", "The transition across r²SCAN's least direct gap, at the zone-boundary point k = (1, 0, 0), is weak: its Kane energy 2|p|²/m is 0.03 eV, as a mean over polarisations. The first transition at that point whose mean Kane energy is 1 eV or more lies 0.78 eV higher.", "Direct absorption that is under 1 per μm, but can still matter in a thick piece, begins at the least direct gap of 4.58 eV.", "Some polarisation reaches 1 per μm at 4.97 eV, and at 5.25 eV all of them do, a spread of 0.28 eV. The first polarisation lies along b and the last nearly perpendicular to the bc plane, 90° apart.", "Up to 12 eV, the mean ε₂, smoothed by 0.1 eV, has peaks of 4.7 at 5.5 eV, 3.0 at 7.4 eV and 2.4 at 8.6 eV.", "The remaining notes are on the crystal's structure and ground state.", "Another structure of this formula, one from Alexandria in space group P-1, lies 105 meV per atom below the crystal."]}, "run_times": {"this_property": ["HSE06 single point with band energies (12 atoms, 32 k-points, bands at 3 k-points): 10 s on 16 vCPUs (AMD EPYC).", "r²SCAN single point with independent-particle optics (12 atoms, 120 k-points, 60-point k-mesh for the optics, 89 bands, k·p interpolation between the k-points): 37 s on 4 vCPUs (AMD EPYC).", "r²SCAN single point with independent-particle optics (12 atoms, 120 k-points, 1 k-point for the optics, 22 empty bands): 14 s on 4 vCPUs (AMD EPYC).", "Together these used 6.1 vCPU-minutes."]}}